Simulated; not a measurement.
{"formula": "Co3Sn2S2", "space_group": "R-3m", "property": "sound speeds, the Debye temperature, and rough estimates of the thermal conductivity", "method": {"name": "Christoffel's equation for sound, starting from the crystal as relaxed in BEEF-vdW", "program": "VASP 6.6.1", "run_in": "BEEF-vdW", "by_quantity": ["Debye temperature, longitudinal speed of sound, transverse speed of sound: BEEF-vdW, from the elastic constants"], "in_general": "The elastic constants, from strained cells in the ground state's own method, give the speeds and the Debye temperature. Cahill's model gives the conductivity of a glass, and Slack's formula a rough one for the crystal, with no scattering calculated and the anharmonicity guessed from Poisson's ratio. In our test on 51 measured crystals, with r²SCAN's elastic constants, Slack's was typically off by a factor of 2.6, either way. The ground state's own program gives the stresses. Our own scripts fit the elastic constants to them, and apply the published formulas.", "caveats": ["The ground state's runs didn't search the filling of the open d or f shell, so a state of lower energy, perhaps with a gap, may have been missed."]}, "values": {"longitudinal_sound_speed_of_a_polycrystal_in_km/s": 4.83, "shear_sound_speed_of_a_polycrystal_in_km/s": 2.76, "Debye_mean_of_the_sound_speeds_in_km/s": 3.05, "highest_sound_speed_in_any_direction_in_km/s": 5.08, "lowest_sound_speed_in_any_direction_in_km/s": 2.45, "acoustic_impedance_of_a_polycrystal_in_MRayl": 34.1, "Debye_temperature_from_the_elastic_constants_in_K": 360, "least_lattice_thermal_conductivity_at_300_K_by_Cahill's_model_in_W/(m_K)": 0.82, "lattice_thermal_conductivity_at_300_K_by_Slack's_formula_in_W/(m_K)": null}, "structure": {"cell": {"a": 5.422, "c": 13.253}, "sites": [["Co", "9d", 0.5, 0, 0.5], ["Sn", "3a", 0, 0, 0], ["Sn", "3b", 0, 0, 0.5], ["S", "6c", 0, 0, 0.2803]], "relaxed_in": "BEEF-vdW", "starting_structure": "a measured one from the Crystallography Open Database"}, "notes_on_the_results": {"notes": ["Sound, from the elastic constants by VASP's BEEF-vdW: in a polycrystal 4.83 km/s lengthwise and 2.76 in shear, from a bulk modulus of 93.4 GPa, a shear modulus of 53.7 GPa and a density of 7.06 g/cm³. Its acoustic impedance is 34.1 MRayl.", "The three waves' speeds in km/s are 4.74, 2.98 and 2.45 along a; 5.08, 2.89 and 2.89 along c. Over all directions they range from 2.45 to 5.08.", "Debye temperature: 360 K, from a mean speed of 3.05 km/s, which is over the single crystal's directions and weights the slowest waves most.", "Cahill's model gives 0.82 W/(m K) at 300 K for the conductivity that its lattice would have as a glass, which is roughly the least that it could have.", "In BEEF-vdW it is a metal, whose electrons carry and scatter heat, so Slack's estimate is left out."]}, "run_times": {"this_calculation": ["The learned potential PET-OMat, finite-difference Hessian to precondition DFT's relaxation, 5 runs (7 atoms): 13 to 15 s each on 4 vCPUs (AMD EPYC), summing to 72 s.", "VASP, BEEF-vdW relaxation in a fixed cell for the elastic constants, 5 runs (7 atoms, 13×13×13 k-mesh, spin-polarised): from 17 min (2 steps) to 89 min (3 steps) on 16 vCPUs (AMD EPYC), summing to 5.2 h.", "Together these used 84 vCPU-hours."]}}